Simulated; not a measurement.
{"formula": "Sr2Ag2NiO2Se2", "space_group": "I4/mmm", "property": "surface energy and band edges", "of": {"face": "(1 0 1)", "terminations": ["NiO, with Se at 0.62 Å beneath it as cut", "Se, with Ag at 0.39 Å beneath it as cut"]}, "method": {"name": "r²SCAN on a slab", "program": "dft"}, "notes": ["The slab's two sides differ, so its energy and stress are their means, and any pair of numbers is in the order of the terminations.", "The slab is bare and stoichiometric. A learned potential (PET-OMat) chose its cut and starting positions, from which r²SCAN relaxed it, with its middle held.", "The remaining notes are on the crystal's structure and ground state.", "r²SCAN can choose the wrong magnetic order, or give one to a crystal that really has none."], "caution": "Some of these results are doubtful; see the notes after them.", "values": {"mean_surface_energy_J_per_m2": null, "ionisation_energy_eV": null, "electron_affinity_eV": null}, "structure": {"cell": {"a": 4.102, "c": 19.357}, "sites": [["Ag", "4d", 0, 0.5, 0.25], ["Sr", "4e", 0, 0, 0.4187], ["Ni", "2a", 0, 0, 0], ["O", "4c", 0, 0.5, 0], ["Se", "4e", 0, 0, 0.1537]], "relaxed_in": "r²SCAN", "starting_structure": "a calculated one from the Open Quantum Materials Database", "slab": {"atoms": 90, "thickness_A": 20.1, "surface_cell": {"a": 8.2, "b": 10.1, "gamma": 101.7}}}, "ground_state": {"method": "r²SCAN", "program": "dft", "energy_above_hull_meV_per_atom": 22, "magnetic_order": "antiferromagnetic"}, "notes_on_the_results": {"notes": ["The slab, or the cell that it's set against, may not have kept the crystal's state of spins and orbitals, since the slab has under a quarter of that cell's gap. So its figures are unreliable, and none is given as a value.", "The cut breaks 9.9 Sr–Se (3.22 Å), 4.9 Ag–Se (2.77 Å), 4.9 Sr–O (2.58 Å), 2.5 Ni–O (2.05 Å) and 2.5 Ni–Se (2.97 Å) bonds per nm², besides 4.9 Ag–Ag (2.90 Å) contacts, for the two new faces together.", "The remaining notes are on the crystal's structure and ground state.", "Without a U, the gap in r²SCAN of a compound with moments on an open d shell can be several times too narrow."], "on_the_method": {"known_error": "None applies, since it gives no value."}}, "run_times": {"this_property": ["The learned potential PET-OMat, first guess at the structure, which DFT may not use (18 atoms): 17 s on 4 vCPUs (Intel Xeon).", "The learned potential PET-OMat, screening and relaxations of candidate slabs, 4 runs: from 48 s (at most 96 atoms, 1 face) to 4.0 min (at most 96 atoms, 11 faces) on 16 vCPUs, summing to 6.9 min.", "r²SCAN single point, 26 runs (spin-polarised): from 20 s (18 atoms, 100 k-points) to 42 min (90 atoms, 42 k-points, cell with vacuum) on 16 vCPUs (AMD EPYC), summing to 2.5 h.", "r²SCAN relaxation in a fixed cell, 11 runs (spin-polarised, cell with vacuum): from 63 s (36 atoms, 16 k-points, 6 steps) to 8.1 min (90 atoms, 9 k-points, 6 steps) on 16 vCPUs (AMD EPYC), summing to 38 min.", "r²SCAN relaxation in a fixed cell (90 atoms, 20 k-points, spin-polarised, cell with vacuum, 6 steps): 7.6 min on 32 vCPUs (AMD EPYC).", "HSE06 single point with band energies (18 atoms, 24 k-points, bands at 2 k-points, spin-polarised): 47 s on 16 vCPUs (AMD EPYC).", "r²SCAN single point with band energies (18 atoms, 24 k-points, bands at 1 k-point, spin-polarised): 26 s on 4 vCPUs (AMD EPYC).", "r²SCAN single point with band energies, 5 runs (spin-polarised): from 13 s (18 atoms, 75 k-points, bands at 1 k-point) to 20 min (90 atoms, 42 k-points, bands at 17 k-points, cell with vacuum) on 16 vCPUs (AMD EPYC), summing to 44 min.", "HSE06 single point, 5 runs (spin-polarised, cell with vacuum): from 4.9 min (36 atoms, 9 k-points) to 15 min (54 atoms, 6 k-points) on 16 vCPUs (AMD EPYC), summing to 46 min.", "Together these used 81 vCPU-hours.", "These runs were for 5 cuts of its faces together."]}}